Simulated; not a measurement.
{"formula": "BaS4O13", "space_group": "C2/c", "property": "electronic permittivity and Born charges", "method": {"name": "HSE06 perturbation theory, with the ions held, on the structure from r²SCAN", "program": "dft", "known_error": "In our tests of HSE06 on 19 crystals without moments, the electronic permittivity was typically 2% from the measured one, and at worst 35% too low."}, "notes": ["The indices and the reflectance, at normal incidence, hold well below the gap and above the vibrations, and the polarisability is by Clausius and Mossotti's relation. A single permittivity is a mean over directions, and the single index and the reflectance follow from the mean electronic permittivity. The principal indices are listed lowest first, and the birefringence is their spread.", "Tensors have x along a and y in the plane of a and b, and a Born tensor is that of the atom at its site's listed position, with a row for each direction of the field. An element's sites are numbered in the structure's order.", "The structure's stability wasn't tested in HSE06.", "The remaining notes are on the crystal's structure and ground state.", "The gap in r²SCAN is typically 20 to 30% too narrow, by our tests."], "values": {"electronic_permittivity": 2.38, "refractive_index": 1.54, "principal_refractive_indices": [1.515, 1.554, 1.557], "birefringence": 0.042, "reflectance_below_the_gap": 0.045, "electronic_polarisability_Å3_per_formula_unit": 19.8, "electronic_permittivity_tensor": [[2.38, 0, 0.06], [0, 2.41, 0], [0.06, 0, 2.34]], "born_charges_e": [{"site": "Ba", "mean": 3.01, "tensor": [[3.13, 0, -0.23], [0, 2.96, 0], [0.19, 0, 2.94]]}, {"site": "S1", "mean": 3.51, "tensor": [[3.41, 0, 0.95], [0.03, 3.48, 0.61], [0.2, -0.64, 3.64]]}, {"site": "S2", "mean": 3.47, "tensor": [[3.43, -0.32, 0.1], [-0.34, 3.83, 0.14], [0.27, -0.48, 3.15]]}, {"site": "O1", "mean": -1.62, "tensor": [[-1.47, 0, -1.39], [0, -0.85, 0], [-1.04, 0, -2.53]]}, {"site": "O2", "mean": -1.21, "tensor": [[-1.17, -0.32, 0.17], [-0.42, -1.18, 0.3], [0.4, 0.43, -1.27]]}, {"site": "O3", "mean": -1.21, "tensor": [[-1.54, 0.52, 0.33], [0.32, -1.16, -0.16], [0.24, -0.33, -0.92]]}, {"site": "O4", "mean": -1.6, "tensor": [[-1.31, -1.06, -0.27], [-0.84, -2.49, -0.46], [-0.12, -0.4, -0.99]]}, {"site": "O5", "mean": -1.23, "tensor": [[-1.09, -0.3, -0.29], [-0.47, -1.45, -0.53], [-0.4, -0.29, -1.15]]}, {"site": "O6", "mean": -1.27, "tensor": [[-0.96, 0.2, -0.35], [0.19, -1.11, 0.61], [-0.27, 0.55, -1.76]]}, {"site": "O7", "mean": -1.16, "tensor": [[-1.59, 0.3, 0.17], [0.42, -0.98, -0.18], [0.12, 0.05, -0.91]]}]}, "structure": {"cell": {"a": 9.312, "b": 11.847, "c": 9.63, "beta": 98.3}, "sites": [["Ba", "4e", 0, 0.1968, 0.25], ["S", "8f", 0.0964, 0.3274, 0.8821], ["S", "8f", 0.243, 0.0446, 0.5755], ["O", "4e", 0, 0.6092, 0.25], ["O", "8f", 0.0024, 0.2603, 0.9527], ["O", "8f", 0.1292, 0.0152, 0.1293], ["O", "8f", 0.1399, 0.4313, 0.9713], ["O", "8f", 0.157, 0.3938, 0.3257], ["O", "8f", 0.2097, 0.0919, 0.4377], ["O", "8f", 0.2152, 0.2743, 0.8302]], "relaxed_in": "r²SCAN", "starting_structure": "a calculated one from the Materials Project"}, "ground_state": {"method": "r²SCAN", "program": "dft", "energy_above_hull_meV_per_atom": 0, "magnetic_order": "none"}, "run_times": {"this_property": ["HSE06 single point (36 atoms, 9 k-points): 21 s on 16 vCPUs (AMD EPYC).", "HSE06 DFPT permittivity and Born charges with their ground state (36 atoms, 9 k-points): 8.5 min on 32 vCPUs (AMD EPYC).", "Together these used 4.6 vCPU-hours."]}}